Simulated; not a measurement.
{"formula": "FeCo5", "space_group": "P-3m1", "property": "optical response and colour of a metal", "method": {"name": "r²SCAN", "program": "dft", "known_error": "In our tests on 21 metals, its reflectance near 633 nm missed the measured one by 4 percentage points in the median, but by 19 to 28 in copper, TiN and AuAl₂, and in an earlier test by 38 in VN."}, "notes": ["The spectrum is that of independent particles, without local fields or spin–orbit coupling. The free electrons' damping isn't calculated, but taken as 0.1 eV. The transitions between bands are smeared by 0.1 eV, and their lifetimes, which would smooth peaks and dips, are left out.", "A reflectance is a flat surface's at normal incidence, and the colour is that of its mirror reflection in daylight. They and ε are means over polarisations. The film is free-standing and has that mean ε, and the sunlight is AM1.5G. The sphere is far smaller than the wavelength, and a value for a range is a mean over photon energy. The dip is the lowest clear local minimum from 390 to 750 nm, and its place is only rough.", "These are the figures of the magnetic order that is given, and can change much with that order. The plasma energy and colour can be far off if the moments are false.", "The lowest plasmon is taken as the first energy at which ε₁ rises through zero with an ε₂ under 2, or under 5 if that zero is sharp. The strongest peak of energy loss can lie far higher. Over 8 eV ε₁ often grazes zero, so the plasmon can be many eV wide, and another zero could have counted. Its energy hasn't been tested against measurement.", "The remaining notes are on the crystal's structure and ground state.", "r²SCAN puts the magnetic metals Cr, Fe and Co too low in energy beside many of their compounds, so one that has been made can seem unstable, most of all where that element is among its competing phases.", "r²SCAN can give a metal moments that are too large, or that the real one lacks, and can choose the wrong order."], "structure": {"cell": {"a": 3.972, "c": 4.878}, "sites": [["Fe", "1a", 0, 0, 0], ["Co", "1b", 0, 0, 0.5], ["Co", "2d", "1/3", "2/3", 0.1655], ["Co", "2d", "1/3", "2/3", 0.6614]], "relaxed_in": "r²SCAN", "starting_structure": "a calculated one from the Alexandria database"}, "values": {"unscreened_plasma_energy_of_free_electrons_eV": 7.62, "least_unscreened_plasma_energy_over_polarisations_eV": 7.56, "polarisation_of_plasmon_and_onset": "none, as they are those of the mean ε", "lowest_plasmon_eV": 15.49, "interband_onset_eV": null, "reflectance_percent": {"450 nm": 53, "550 nm": 49, "633 nm": 51, "650 nm": 52}, "permittivity_at_633_nm": {"ε1": -2.6, "ε2": 13}, "dip_in_reflectance": {"wavelength_nm": 580, "reflectance_percent": 47}, "interband_ε2": {"0.5 eV": 51, "0.75 eV": 27, "1 eV": 18, "1.25 eV": 9.0, "1.5 eV": 7.3, "2 eV": 12, "3 eV": 19, "5 eV": 4.5}, "plasmonic_quality_−ε1/ε2_at_633_nm": 0.21, "colour_CIELAB": {"L*": 76, "a*": 1, "b*": -4, "C*": 4}, "sunlight_absorbed_by_an_opaque_piece_percent": 30, "daylight_through_a_10_nm_film_percent": 29, "width_of_hyperbolic_range_eV": 0.0, "absorption_of_a_small_sphere_in_water_um2_per_um3": {"400 to 700 nm": 16, "700 to 1350 nm": 4.8}, "mean_interband_ε2_from_800_to_2500_nm": 19}, "ground_state": {"method": "r²SCAN", "program": "dft", "energy_above_hull_meV_per_atom": 9, "magnetic_order": "ferromagnetic"}, "notes_on_the_results": {"notes": ["The free electrons' plasma energy is 7.62 eV (7.6 across c and 7.8 along c). The mean ε₁ first rises through zero at 2.11 eV, but with an ε₂ of 14 that is too damped to count as a plasmon. The lowest zero that is sharp, or has little loss, is the plasmon at 15.49 eV.", "Up to 8 eV, the mean ε₂ of the transitions between bands has local peaks of 19 at 2.9 eV and 8.1 at 7.2 eV. It is already over 1 at 0.3 eV, the lowest energy that is looked at, so no onset is given. A clear window, in which it stays under 1 just above the plasmon, is looked for only where the plasmon lies under 5 eV.", "Between 0.5 and 5 eV, a small sphere of it in water absorbs with its most prominent peak at 1.80 eV, where its cross-section for each volume is 17 μm² per μm³ and ε is −5.4 + 11i for the polarisation that absorbs most. By 5 eV that cross-section has risen further, to 111. The sphere's plasmon needs ε₁ near −3.5 and a small ε₂."]}, "run_times": {"this_property": ["r²SCAN single point with independent-particle optics (6 atoms, 1,470 k-points, 113 bands, k·p interpolation between the k-points, spin-polarised): 8.3 min on 4 vCPUs (Intel Xeon)."]}}